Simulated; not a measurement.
{"formula": "TbMo2SbO9", "space_group": "C2/c", "property": "Bader charges", "method": {"name": "r²SCAN, with Bader's analysis of the density", "program": "our DFT code", "known_error": "In our tests on ten compounds of lanthanides with 4f in the core, our DFT code's charge on the lanthanide was 0.03 to 0.08 e higher than VASP's, and no other element's differed by more."}, "notes": ["Sites are numbered by element in the order of the structure's list, and are given only where an element's atoms differ by 0.05 e or more.", "A Bader charge is not an oxidation state: in a salt it's usually smaller, and in an alloy it also counts how the atoms share the space.", "Our own script averages the atoms' charges, and gives any maximum of the density on a bond between two like atoms of a non-metal or metalloid to those atoms.", "The values leave out spin–orbit coupling.", "The remaining notes are on the crystal's structure and ground state.", "Tb is calculated as trivalent, with its 4f electrons held in the core, so their moment and levels are left out. Its PAW file is pslibrary's, regenerated with an added f projector that was set by agreement with VASP.", "Tb's filled 4f level can really lie above the anions' bands, and narrow the gap greatly.", "The gap in r²SCAN is usually too narrow, unless a real 4f level lies inside it.", "The ground state's values with spin–orbit coupling are our DFT code's without it, plus the changes that VASP finds in r²SCAN, since our DFT code can't add it with our PAW files that hold 4f electrons in the core."], "values": {"mean_charges_e": {"Tb": 2.34, "Mo": 2.75, "Sb": 2.02, "O": -1.1}, "charges_of_unlike_sites_e": {"O1": -1.3, "O2": -1.0, "O3": -1.07, "O4": -1.01, "O5": -1.07, "O6": -1.04, "O7": -1.06, "O8": -1.16, "O9": -1.16}, "mean_basin_volumes_Å3": {"Tb": 13.5, "Mo": 11.0, "Sb": 22.5, "O": 16.1}}, "structure": {"cell": {"a": 12.929, "b": 14.146, "c": 10.74, "beta": 123.87}, "sites": [["Tb", "4e", 0, 0.1256, 0.25], ["Tb", "4e", 0, 0.6715, 0.25], ["Mo", "8f", 0.1534, 0.1064, 0.0268], ["Mo", "8f", 0.2464, 0.1881, 0.6959], ["Sb", "8f", 0.1351, 0.4826, 0.5348], ["O", "8f", 0.0183, 0.4419, 0.601], ["O", "8f", 0.0805, 0.0147, 0.899], ["O", "8f", 0.0835, 0.2137, 0.935], ["O", "8f", 0.1183, 0.2623, 0.2735], ["O", "8f", 0.135, 0.0878, 0.176], ["O", "8f", 0.1403, 0.1646, 0.5055], ["O", "8f", 0.1788, 0.2689, 0.7547], ["O", "8f", 0.1877, 0.4085, 0.9234], ["O", "8f", 0.2124, 0.4225, 0.2007]], "relaxed_in": "r²SCAN", "starting_structure": "a calculated one from the Materials Project"}, "ground_state": {"method": "r²SCAN", "program": "our DFT code", "energy_above_hull_meV_per_atom": 0, "magnetic_order_without_4f_moments": "none"}, "run_times": {"this_property": ["Our DFT code, r²SCAN single point with Bader charges (52 atoms, 48 k-points): 62 s on 16 vCPUs (AMD EPYC)."]}}